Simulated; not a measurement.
{"formula": "Mn3(BO3)2", "space_group": "Pnnm", "property": "band gap and magnetic moments under pressure", "method": {"name": "r²SCAN+U (U = 1.7 eV on Mn), from cells of slightly less and more volume with the shape and atoms relaxed, at 0 K", "program": "dft", "known_error": "In our tests of r²SCAN on nine mostly stiff crystals without moments, the gap's dE/d ln V was on average 1.0 eV from the measured one and its dE/dP 7 meV per GPa, though a soft crystal's error per GPa can be many times that, and those tests say nothing of a magnet's slopes."}, "notes": ["The remaining notes are on the crystal's structure and ground state.", "A non-collinear magnetic order, of which none was calculated, may be lower.", "In our tests on oxides of divalent Mn or Ni, the gap in r²SCAN with a U was mostly too narrow, by up to 1.8 eV.", "r²SCAN+U can choose the wrong magnetic order, or give one to a crystal that really has none."], "caution": "The crystal's structure or ground state is in some doubt; see the notes after the results.", "values": {"gap_slope_with_pressure_meV_per_GPa": 15.5, "gap_slope_with_log_volume_eV": -2.04, "least_direct_gap_slope_with_log_volume_eV": -1.9, "log_moment_slope_with_log_volume": 0.09, "hydrostatic_bulk_modulus_GPa": 132}, "structure": {"cell": {"a": 4.658, "b": 5.685, "c": 8.696}, "sites": [["Mn", "2a", 0, 0, 0], ["Mn", "4f", 0, 0.5, 0.1882], ["B", "4g", 0.4606, 0.2573, 0], ["O", "4g", 0.2541, 0.6821, 0], ["O", "8h", 0.1894, 0.7128, 0.3648]], "relaxed_in": "r²SCAN+U (U = 1.7 eV on Mn)", "starting_structure": "a measured one from the Crystallography Open Database"}, "ground_state": {"method": "r²SCAN+U", "program": "dft", "energy_above_hull_meV_per_atom": 0, "band_gap_eV": 3.22, "magnetic_order": "antiferromagnetic", "kind_of_order_is_decided_in_this_method": false}, "notes_on_the_results": {"notes": ["With 2% less and more volume (steps of 0.02 in ln V), and the shape and atoms relaxed, in the same magnetic order, the pressure changes by +2.75 and −2.52 GPa, which is a bulk modulus of 132 GPa. Each 1% of volume changes a by 0.22%, b by 0.42% and c by 0.36%.", "The r²SCAN+U gap changes by +38 meV when squeezed and by −43 meV when stretched, so dE/d ln V is −2.04 eV and dE/dP is 15.5 meV per GPa.", "The least direct gap changes by +36 meV when squeezed and by −40 meV when stretched, so its dE/d ln V is −1.90 eV and its dE/dP is 14.4 meV per GPa.", "The integral of the spin density's size, which is 1.32 μB per atom, changes by −0.18% when squeezed and by +0.17% when stretched, so d ln m/d ln V is 0.09.", "The remaining notes are on the crystal's structure and ground state.", "The magnetic order is undecided, since the lowest states are too close to rank with confidence.", "The gap depends on the order: in r²SCAN+U and on the same k-points, another state, with a net moment of 5.0 μB per formula unit, has a gap that is 0.18 eV narrower."]}, "run_times": {"this_property": ["r²SCAN+U relaxation in a fixed cell, 6 runs (22 atoms, 180 k-points, spin-polarised): from 96 s (2 steps) to 4.9 min (8 steps) on 16 vCPUs (AMD EPYC), summing to 21 min.", "r²SCAN+U single point with band energies, 3 runs (22 atoms, 180 k-points, spin-polarised): from 54 s to 72 s (both of those: bands at 47 k-points) on 16 vCPUs (AMD EPYC), summing to 3.1 min.", "Together these used 6.4 vCPU-hours."]}}